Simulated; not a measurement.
{"formula": "C13H12ClCuN9S", "space_group": "Cmc2_1", "property": "relaxed structure and formation energy", "method": {"name": "r²SCAN+rVV10", "program": "dft", "known_error": "On molecular and organic crystals with hydrogen in our tests, none with a Hubbard U, it put 14 formation energies 0.1 eV per atom below their measured enthalpies, and made volumes 5% too small, on average. Its competing phases and elements may have used any of our builds. Put on one zero, their energies agreed within 0.13 meV per atom in nine of ten, but about one magnetic run in fifty ended in another state."}, "notes": ["The hull is built from a list of measured and predicted phases of these elements, in the same method. Most of those were relaxed by a learned potential and then loosely by DFT, which in a few left the potential's cell as it was.", "In our tests the cohesive energies of 22 transition metals missed by 0.4 eV per atom on average, and a compound carries its elements' errors in proportion.", "The formation energy leaves out zero-point energy, which matters with so much hydrogen, and in our tests those of compounds rich in N–H bonds lay 0.06 to 0.19 eV per atom below their measured enthalpies.", "The cohesive energy is relative to free atoms, and not to free molecules.", "An organic compound can lie far above the hull and still keep, since its bonds change only over high barriers.", "The groups are judged by their atoms' distances, and leave out bonds to metals.", "A label such as C1 counts that element's sites, in the structure's order.", "The formation energy is relative to fcc Cu, graphite, N₂ molecules, H₂ molecules, orthorhombic S₈ and Cl₂ molecules.", "Our list of phases has no other structure of this formula, so none was compared.", "Without a U, the gap in r²SCAN+rVV10 of a compound with moments on an open d shell can be several times too narrow.", "r²SCAN+rVV10 can choose the wrong magnetic order, or give one to a crystal that really has none."], "caution": "Some of these results are doubtful; see the notes after them.", "structure": {"cell": {"a": 12.88, "b": 9.09, "c": 12.76}, "sites": [["Cu", "4a", 0, 0.1036, -0.0027], ["C", "4a", 0, 0.1588, 0.3088], ["C", "8b", 0.1359, 0.0947, 0.6541], ["C", "8b", 0.1414, 0.3374, 0.8699], ["C", "8b", 0.2096, 0.1792, 0.9759], ["C", "8b", 0.2083, 0.0652, 0.0525], ["C", "8b", 0.2411, 0.1045, 0.6691], ["C", "8b", 0.2471, 0.3541, 0.8645], ["N", "4a", 0, 0.0581, 0.367], ["N", "8b", 0.1161, 0.0116, 0.0809], ["N", "8b", 0.1186, 0.2275, 0.9397], ["N", "8b", 0.2111, 0.2473, 0.4319], ["N", "8b", 0.2145, 0.5023, 0.6044], ["H", "8b", 0.0759, 0.1585, 0.6906], ["H", "8b", 0.0827, 0.4008, 0.8301], ["H", "8b", 0.1341, 0.2642, 0.4482], ["H", "8b", 0.1365, 0.481, 0.5934], ["H", "8b", 0.2043, 0.0718, 0.3205], ["H", "8b", 0.2118, 0.3266, 0.2185], ["S", "4a", 0, 0.2989, 0.2291], ["Cl", "4a", 0, 0.3841, 0.5353]], "relaxed_in": "r²SCAN+rVV10", "before_relaxation": {"source": "a measured one from the Crystallography Open Database", "space_group": "Cmc2_1", "cell": {"a": 12.9, "b": 9.442, "c": 12.888}, "sites": [["Cu", "4a", 0, 0.1045, 0], ["C", "4a", 0, 0.1548, 0.3094], ["C", "8b", 0.1381, 0.0905, 0.6521], ["C", "8b", 0.1425, 0.3289, 0.8733], ["C", "8b", 0.2085, 0.1754, 0.9759], ["C", "8b", 0.2087, 0.0656, 0.0526], ["C", "8b", 0.2418, 0.0963, 0.6663], ["C", "8b", 0.2463, 0.345, 0.8663], ["N", "4a", 0, 0.0634, 0.366], ["N", "8b", 0.1167, 0.0128, 0.0792], ["N", "8b", 0.1192, 0.2197, 0.941], ["N", "8b", 0.2133, 0.2519, 0.4326], ["N", "8b", 0.2143, 0.499, 0.6028], ["H", "8b", 0.0893, 0.1466, 0.6857], ["H", "8b", 0.0938, 0.3832, 0.8379], ["H", "8b", 0.1484, 0.2647, 0.4448], ["H", "8b", 0.1491, 0.4821, 0.5962], ["H", "8b", 0.2176, 0.0911, 0.3248], ["H", "8b", 0.2233, 0.3437, 0.2116], ["S", "4a", 0, 0.2886, 0.229], ["Cl", "4a", 0, 0.3818, 0.5381]]}}, "values": {"formation_energy_eV_per_atom": -0.063, "energy_above_hull_meV_per_atom": 192, "cohesive_energy_eV_per_atom": 4.93, "band_gap_eV": 1.37, "gap_is_direct": true, "least_direct_gap_eV": 1.37, "density_g_per_cm3": 1.89, "volume_Å3_per_atom": 10.09, "magnetic_order": "ferromagnetic", "kind_of_order_is_decided_in_this_method": false, "net_moment_μB_per_formula_unit": 1.0, "covalent_groups_of_non_metals_per_formula_unit": {"CNS": 1, "C6H6N4": 2}, "dimensions_of_bonding": 0, "is_polar": true, "nearest_neighbours_Å": {"N–H": 1.02, "C–H": 1.07, "C–N": 1.18, "C–S": 1.63, "Cu–N": 2.02, "H–Cl": 2.1}, "neighbours": {"Cu": "5 N (2 at 2.02, 2 at 2.04 and 1 at 2.22 Å) [CuN₅ square pyramid]", "C1": "1 N at 1.18 Å and 1 S at 1.63 Å (N–C–S 180°)", "C2, C3, C6 and C7": "1 H at 1.07 to 1.08 Å, 1 N at 1.37 Å and 1 C at 1.37 Å (N–C–C 106 to 109°)", "C4 and C5": "2 N at 1.33 to 1.34 Å and 1 C at 1.42 Å", "N1": "1 C at 1.18 Å and 1 Cu at 2.22 Å (C–N–Cu 171°)", "N2 and N3": "2 C at 1.33 to 1.37 Å (106° apart) and 1 Cu at 2.02 to 2.04 Å", "N4 and N5": "1 H at 1.02 to 1.03 Å and 2 C at 1.34 to 1.37 Å (C–N–C 107°)", "H1, H2, H5 and H6": "1 C at 1.07 to 1.08 Å", "H3": "1 N at 1.02 Å, facing 1 Cl at 2.33 Å (N–H···Cl 152°)", "H4": "1 N at 1.03 Å, facing 1 Cl at 2.10 Å (N–H···Cl 160°)", "S": "1 C at 1.63 Å", "Cl": "2 H at 2.10 Å (114° apart)"}, "lowest_mixture_of_other_formulas": [{"formula": "C3H6N6", "space_group": "P2_1/c", "share_of_atoms": 0.54, "formation_energy_eV_per_atom": -0.23}, {"formula": "C", "share_of_atoms": 0.243}, {"formula": "NH4Cl", "space_group": "P-43m", "share_of_atoms": 0.162, "formation_energy_eV_per_atom": -0.706, "structure_is_from": "the Materials Project"}, {"formula": "CuS", "space_group": "R-3m", "share_of_atoms": 0.054, "formation_energy_eV_per_atom": -0.291, "structure_is_from": "our own calculations"}], "energy_above_that_mixture_meV_per_atom": 192}, "measured": ["Measured at 298 K: a = 12.900 Å, b = 9.442 Å and c = 12.888 Å (Ma et al., Acta Crystallographica E, 2009; COD 2223947). The relaxed volume is 4.8% smaller. In the measured cell, the relaxed fractional coordinates put every atom but H within 0.10 Å of its measured place, and every H within 0.26 Å. A measured place of H is often rough, above all where it was found with X-rays, which hardly see H and put it too near the atom that it is bonded to. One C atom's nearest N in the measured crystal lies at 1.13 Å, and in the relaxed one those two lie 1.18 Å apart. Either the calculation or the measurement may be at fault, since published coordinates are often much less sure than the cell."], "notes_on_the_results": {"notes": ["DFT reaches this structure both by itself and after a learned potential has taken the relaxation's first steps. No distortion of lower symmetry was looked for, except any that an order of spins or orbitals brings, so the crystal may be unstable against one.", "The lowest orders that were compared lie within 1 meV per magnetic atom of each other, so in this method the crystal would order only below about 10 K, if at all, unless other pairs of spins couple more strongly.", "The strongest bonds, judged by their lengths, form separate CuC₁₃N₉H₁₂S groups and single Cl atoms, and the shortest contact between those is H–Cl at 2.10 Å. Between atoms other than H it is N–Cl at 3.09 Å.", "The CuS in the mixture lies 8 meV per atom below a measured form, which is in space group P6_3/mmc (COD 9009723).", "The magnetic order is undecided, since the lowest states are too close to rank with confidence.", "The band gap is direct, at the zone-boundary point k = (0.5, 0.5, 0). Both edges of the gap belong to the minority spin. Here k is in the reciprocal axes of the conventional cell."]}, "run_times": {"relaxation_and_ground_state": ["The learned potential PET-MAD, first guess at the structure, which DFT may not use (74 atoms): 50 s on 4 vCPUs (AMD EPYC).", "r²SCAN+rVV10 single point, 15 runs: from 17 s (74 atoms, 16 k-points, light settings) to 63 s (148 atoms, 9 k-points, spin-polarised, light settings) on 16 vCPUs (Intel Xeon), summing to 8.3 min.", "r²SCAN+rVV10 relaxation, 4 runs (74 atoms, spin-polarised): from 85 s (48 k-points, 2 steps) to 2.2 min (16 k-points, 10 steps) on 16 vCPUs (Intel Xeon), summing to 6.6 min.", "r²SCAN+rVV10 single point with band energies, 2 runs (74 atoms, 48 k-points, spin-polarised): 80 s (bands at 23 k-points) and 1.8 min (bands at 42 k-points) on 16 vCPUs (Intel Xeon).", "Together these used 4.9 vCPU-hours."]}}